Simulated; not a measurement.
{"film": "amorphous MgAl₂O₄", "gas": "H₂", "method": "Plane-wave PAW DFT in VASP 6.6.1, at Γ, in fixed periodic cells with one neutral molecule or atom of the gas. The learned potential PET-MAD-S 1.6, with D3, proposed the sites and paths, and chose the optimiser's steps. Any structure here was then relaxed on r²SCAN+rVV10's own forces, with a cutoff of 400 eV and VASP's standard PAW datasets for most non-metals. Those settings also gave the vibrations, and leave multiple bonds such as N₂'s about 1% too long. Energies are single points at those structures, with more accurate datasets and a cutoff of 600 eV, in r²SCAN+rVV10, rev-vdW-DF2, PBE0-D3(BJ) and r²SCAN. The last lacks long-range dispersion, and any of them may prefer another site or path than the first's. Spin is assumed to be absent. Energies have no zero-point or thermal term, unless they say so.", "cells": "The film is modelled by 6 periodic cells, with no surface, which were chosen from 8 for a low energy and a wide gap. First the learned potential PET-MAD-S 1.6 quenched them from the melt at a median of about 60 K/ps, with springs to keep hot anions from pairing. r²SCAN, in an earlier build of our DFT code, then aged each by keeping whichever of over 100 local disturbances lowered it, and r²SCAN+rVV10 relaxed it to zero stress. This case tried 5 of them, with their atoms relaxed again in VASP.", "check_against_measurements": "This case has no verdict of its own. r²SCAN+rVV10's medians, with zero-point energy, were compared with measurements by marks that were set beforehand. For He, Ne, H₂, O₂, Ar and N₂ in plain, melt-quenched amorphous SiO₂ they're 0.07 eV from silica glass's heats of solution on average, and five bind too strongly. That passes the mark of 0.1 eV, but is 64% of their mean size, so it shows little more than that they're small. SiO₂ of ordinary density that was built by bond switching does the same.", "known_errors": "These are in r²SCAN+rVV10, with percentages of the values' mean size. A case's cells scatter by 0.12 eV (33%) on average, as a standard deviation, so a median of five is itself rough. In cells of 22 films, nearly all of light elements, eight k-points, relaxing at the final settings, or single points in a second code (our DFT code) each moved the value by at most 0.006 eV (under 2%) on average, as did eight copies of the cell with one molecule, in the learned potential. A harder search from another seed found a site more than 0.05 eV lower in 1 of 30 cells, by 0.38 eV (57% of that one).", "film_alone": {"atoms_in_a_cell": {"Al": 30, "Mg": 15, "O": 60}, "density_g_per_cm3": 3.1, "median_gap_at_Γ_eV": {"r²SCAN+rVV10": 3.99, "rev-vdW-DF2": 3.42, "PBE0-D3(BJ)": 5.84, "r²SCAN": 4.06}}, "definitions": "A cell's energy of solution is that of moving one molecule or atom from the vacuum to the lowest site found in that cell, and is negative where it binds. The gas has to stay whole, with no new covalent bond, though it may bind to a metal's ion, and H₂O, NH₃, HF and H₂ to any cation. The potential relaxed it from dozens of starts in each cell, and r²SCAN+rVV10 from the lowest few of those. A real film also has rare sites that cells so small lack, which could hold the first of a gas more tightly. The gas's vibrations are harmonic, with the film held. One whose force constant is negative or under 0.05 eV/Å² is listed as soft, and is raised to that wherever it's used. The film's strain energy is that of its atoms as they stand, with the gas taken away, minus the relaxed film's. Two of the film's atoms count as bonded up to 0.33 Å beyond their covalent radii's sum, but not a metal to a metal, Si or Ge, nor two cations that only share an edge. A bond is listed as broken or made only if their distance also changes by more than 0.5 Å.", "cells_with_a_value": 5, "free_gas_in_r²SCAN+rVV10": {"bonds_Å": [0.742], "wavenumbers_per_cm": [4400]}, "median_energy_of_solution_eV": {"r²SCAN+rVV10": 0.12, "rev-vdW-DF2": 0.18, "PBE0-D3(BJ)": 0.07, "r²SCAN": 0.24}, "methods_with_dispersion_agree": {"on_the_sign": true, "spread_eV": 0.11, "as_a_percent_of_r²SCAN+rVV10's": 92}, "r²SCAN+rVV10's_median_with_the_gas's_zero-point_energy_eV": 0.26, "by_cell": {"cell 1": {"energy_above_the_free_gas_eV": {"r²SCAN+rVV10": 0.19, "rev-vdW-DF2": 0.28, "PBE0-D3(BJ)": 0.12, "r²SCAN": 0.31}, "r²SCAN+rVV10": {"zero-point_energy_above_the_free_gas's_eV": 0.15, "gas's_wavenumbers_per_cm": [360, 370, 520, 600, 610, 4280], "gas's_bonds_Å": [0.749], "nearest_contacts_Å": "H···O 2.40, H···O 2.41, H···O 2.43, H···Al 2.44, H···O 2.48, H···Al 2.59", "gas's_Bader_charge": -0.04, "from_its_centre_to_the_untouched_film's_nearest_atom_Å": 2.46, "film's_largest_move_Å": "O 0.07", "film's_strain_energy_eV": 0.03, "film's_bonds_changed": "none", "gas's_atoms_from_its_centre_Å": "H -0.11 -0.18 0.31; H 0.11 0.18 -0.31", "film's_atoms_within_4_Å_of_that_centre": "Al -2.36 0.69 -0.04; Al 2.33 -1.01 0.48; O -1.70 0.55 -1.89; O 1.60 -1.85 -0.93; O 1.39 -1.11 1.94; O -1.73 0.69 1.86; O 0.85 1.82 1.88; O 1.18 2.23 -1.19; Al 1.84 2.09 0.39; O -2.66 -1.09 0.44; Al -0.99 -0.93 -2.58; O -1.70 2.38 0.10; O 2.84 0.67 0.23; O -1.15 -2.27 -1.46; Mg 0.07 0.11 2.97; Al 0.18 -2.94 -0.58; Mg -0.37 2.00 -2.22; Al -0.95 2.46 1.78; O 0.67 -0.61 -3.12; O -0.52 -3.16 1.03; Al -2.56 -0.94 2.31; O -0.99 -1.60 3.09; Al 2.38 -1.19 -2.65; Al 0.56 -2.70 2.56; Al -2.83 -2.59 -0.57"}}, "cell 2": {"energy_above_the_free_gas_eV": {"r²SCAN+rVV10": -0.04, "rev-vdW-DF2": 0.01, "PBE0-D3(BJ)": -0.08, "r²SCAN": 0.08}, "r²SCAN+rVV10": {"zero-point_energy_above_the_free_gas's_eV": 0.1, "gas's_wavenumbers_per_cm": [210, 260, 370, 430, 470, 4320], "gas's_bonds_Å": [0.748], "nearest_contacts_Å": "H···O 2.46, H···O 2.58, H···O 2.62, H···O 2.67, H···O 2.68, H···O 2.88", "gas's_Bader_charge": -0.02, "from_its_centre_to_the_untouched_film's_nearest_atom_Å": 2.65, "film's_largest_move_Å": "O 0.06", "film's_strain_energy_eV": 0.01, "film's_bonds_changed": "none", "gas's_atoms_from_its_centre_Å": "H -0.02 -0.35 0.13; H 0.02 0.35 -0.13", "film's_atoms_within_4_Å_of_that_centre": "O 0.11 1.31 2.37; O -1.01 0.70 -2.51; O 0.96 -2.45 0.96; O 0.24 -1.99 -1.96; O 1.69 2.31 -0.07; Mg -2.95 -0.43 0.10; O -2.64 1.50 -0.16; O -2.25 -0.85 1.88; Al -1.07 -1.06 -2.66; Al -1.16 0.20 2.89; O 2.82 -1.15 -0.68; Mg 1.99 1.68 1.76; Al 2.50 -1.65 1.05; Al 0.60 -3.06 -0.64; O -2.43 -1.44 -1.49; O 1.67 0.84 -2.62; Mg 1.95 -1.14 -2.48; Al -2.33 1.62 -1.87; O 3.26 0.06 1.40; Al 2.49 1.96 -1.62; O -0.22 -1.15 3.66; Al 0.34 1.09 -3.74"}}, "cell 3": {"energy_above_the_free_gas_eV": {"r²SCAN+rVV10": 0.29, "rev-vdW-DF2": 0.35, "PBE0-D3(BJ)": 0.22, "r²SCAN": 0.41}, "r²SCAN+rVV10": {"zero-point_energy_above_the_free_gas's_eV": 0.16, "gas's_wavenumbers_per_cm": [360, 410, 510, 640, 690, 4320], "gas's_bonds_Å": [0.746], "nearest_contacts_Å": "H···O 2.31, H···O 2.37, H···O 2.40, H···O 2.43, H···O 2.46, H···O 2.55", "gas's_Bader_charge": -0.03, "from_its_centre_to_the_untouched_film's_nearest_atom_Å": 2.37, "film's_largest_move_Å": "O 0.13", "film's_strain_energy_eV": 0.06, "film's_bonds_changed": "none", "gas's_atoms_from_its_centre_Å": "H 0.12 0.35 -0.07; H -0.12 -0.35 0.07", "film's_atoms_within_4_Å_of_that_centre": "O -1.49 -0.78 -1.82; O 1.31 -1.61 -1.39; Al -2.39 0.44 -0.89; O -0.56 -0.57 2.48; O -0.48 2.07 1.52; Mg 2.50 -0.87 0.11; O 2.21 0.64 1.35; O 1.01 2.26 -1.02; Al 1.22 -0.34 2.42; Al -1.55 0.87 2.17; O -1.66 2.07 -1.10; Mg 1.40 2.34 0.93; O -2.71 0.40 0.89; Al 0.06 -1.00 -2.75; O 1.72 -1.88 1.70; O 0.59 0.81 -2.90; Al -1.34 3.05 0.35; Al -0.38 2.30 -2.41; Al 0.61 -3.20 -1.32; O 3.18 0.25 -1.62; O -0.64 -3.54 -0.11; Al 2.22 1.65 -2.30; Al -1.58 -2.04 2.84"}}, "cell 4": {"energy_above_the_free_gas_eV": {"r²SCAN+rVV10": 0.12, "rev-vdW-DF2": 0.18, "PBE0-D3(BJ)": 0.07, "r²SCAN": 0.24}, "r²SCAN+rVV10": {"zero-point_energy_above_the_free_gas's_eV": 0.14, "gas's_wavenumbers_per_cm": [290, 400, 500, 550, 640, 4270], "gas's_bonds_Å": [0.75], "nearest_contacts_Å": "H···O 2.28, H···O 2.31, H···O 2.33, H···Mg 2.43, H···O 2.57, H···Al 2.57", "gas's_Bader_charge": -0.03, "from_its_centre_to_the_untouched_film's_nearest_atom_Å": 2.45, "film's_largest_move_Å": "O 0.12", "film's_strain_energy_eV": 0.03, "film's_bonds_changed": "none", "gas's_atoms_from_its_centre_Å": "H 0.02 0.20 0.31; H -0.02 -0.20 -0.31", "film's_atoms_within_4_Å_of_that_centre": "O -0.88 2.35 0.38; O 1.54 -1.52 -1.39; Mg -2.00 -1.61 -0.32; O -0.89 0.73 2.34; O 2.28 1.36 -0.04; O -0.41 -2.67 0.50; Al -2.22 1.26 1.02; Al 1.27 -2.51 0.05; Al 2.74 -0.35 -0.66; Al -0.23 2.56 -1.21; O -2.83 0.20 -0.32; O 2.47 -1.47 0.91; O 0.74 1.66 -2.41; O -1.46 -1.55 -2.19; Mg 0.36 -1.31 -2.95; Al -1.13 -0.84 3.02; O -2.21 -1.75 1.93; Al 2.30 2.21 -1.70; Mg -2.80 1.04 -2.13; O -1.67 2.70 -2.20; O 3.18 0.65 -2.15; O 1.13 3.69 -0.94"}}, "cell 5": {"energy_above_the_free_gas_eV": {"r²SCAN+rVV10": -0.08, "rev-vdW-DF2": -0.03, "PBE0-D3(BJ)": -0.12, "r²SCAN": 0.04}, "r²SCAN+rVV10": {"zero-point_energy_above_the_free_gas's_eV": 0.13, "gas's_wavenumbers_per_cm": [280, 330, 450, 540, 700, 4240], "gas's_bonds_Å": [0.753], "nearest_contacts_Å": "H···O 2.23, H···Mg 2.26, H···O 2.31, H···O 2.46, H···O 2.70, H···O 2.80", "gas's_Bader_charge": -0.02, "from_its_centre_to_the_untouched_film's_nearest_atom_Å": 2.34, "film's_largest_move_Å": "O 0.06", "film's_strain_energy_eV": 0.03, "film's_bonds_changed": "none", "gas's_atoms_from_its_centre_Å": "H 0.23 0.28 0.11; H -0.23 -0.28 -0.11", "film's_atoms_within_4_Å_of_that_centre": "Mg 1.34 -0.89 -1.63; O -0.62 -1.92 -1.57; O 0.60 2.55 -0.10; O 0.93 1.29 2.24; O 1.88 -2.23 -0.31; O -2.92 -0.50 -0.02; Al -1.18 2.72 -0.21; O 1.15 -1.47 2.33; O 2.49 0.76 -1.46; O -1.78 2.09 1.30; O -1.74 -0.27 2.51; Al -2.38 -1.82 -1.01; Al -2.84 0.64 1.33; Al 2.06 0.03 2.50; Al 2.16 2.40 -0.99; Al 1.41 -2.86 1.23; Al 1.69 2.69 1.56; O -2.34 2.22 -1.53; Mg -0.64 1.11 3.36; O -1.43 0.05 -3.52; O 1.48 -0.35 -3.64; O 3.59 0.44 1.70"}}}, "run_times": ["r²SCAN+rVV10 relaxation and vibrations of the free gas, in VASP (2 atoms): 198 s on 16 vCPUs (AMD EPYC).", "single points in r²SCAN+rVV10, then rev-vdW-DF2, then r²SCAN, then PBE0-D3(BJ), in VASP, 16 runs (2 to 107 atoms): 162 to 1,205 s each on 16 vCPUs (AMD EPYC, Intel Xeon).", "r²SCAN+rVV10 relaxation of the film alone, in VASP, 10 runs (105 atoms): 123 to 644 s each on 16 vCPUs (AMD EPYC, Intel Xeon).", "the search for sites and paths with the learned potential PET-MAD-S 1.6, 5 runs (107 atoms): 3,429 to 10,221 s each on 16 vCPUs (AMD EPYC, Intel Xeon).", "r²SCAN+rVV10 relaxation of the gas at a site, in VASP, 12 runs (107 atoms): 112 to 204 s each on 16 vCPUs (AMD EPYC, Intel Xeon).", "r²SCAN+rVV10 search for the saddle at a top, in VASP, 19 runs (107 atoms): 218 to 701 s each on 16 vCPUs (AMD EPYC, Intel Xeon).", "r²SCAN+rVV10 relaxations from both sides of the highest top, in VASP, 5 runs (107 atoms): 944 to 2,272 s each on 16 vCPUs (AMD EPYC).", "single points in r²SCAN+rVV10, in VASP, 10 runs (105 atoms): 177 to 294 s each on 16 vCPUs (AMD EPYC, Intel Xeon).", "r²SCAN+rVV10 vibrations of the gas in the held film, in VASP, 10 runs (107 atoms): 356 to 671 s each on 16 vCPUs (AMD EPYC, Intel Xeon)."]}